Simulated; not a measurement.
{"formula": "SrCaCuO3", "space_group": "C2/m", "property": "magnetic ground state among collinear orders", "method": {"name": "r²SCAN", "program": "dft", "known_error": "On insulators without a U in our tests, it told rightly whether a magnet has a net moment or is an antiferromagnet in 124 of 135, missed measured ordered moments by 0.4 μB on average, and gave an order to 9 of 22 that really have none. Its competing phases and elements may have used one too. Put on one zero, their energies agreed within 0.13 meV per atom in nine of ten, but about one magnetic run in fifty ended in another state."}, "notes": ["The moments are spins alone, and a site's is that within a sphere whose radius is about 0.4 of its atom's shortest bond.", "A label such as O2 counts that element's sites, in the structure's order."], "caution": "Some of these results are doubtful; see the notes after them.", "structure": {"cell": {"a": 12.828, "b": 3.841, "c": 6.774, "beta": 105.24}, "sites": [["Sr", "4i", 0.1471, 0, 0.0754], ["Ca", "4i", 0.1492, 0, 0.5721], ["Cu", "4i", 0.4987, 0, 0.7318], ["O", "4i", 0.0008, 0, 0.2675], ["O", "4i", 0.3404, 0, 0.6593], ["O", "4i", 0.3445, 0, 0.184]], "relaxed_in": "r²SCAN", "starting_structure": "a calculated one from the Alexandria database"}, "values": {"magnetic_order": "antiferromagnetic", "kind_of_order_is_decided_in_this_method": true, "net_moment_μB_per_formula_unit": 0.0, "site_moments_μB": {"Cu": [0.47, -0.47], "O2": [0.07, -0.07], "O3": [0.07, -0.07]}, "list_of_orders": [{"order": "the ground state's order (spins opposed in all of the Cu–Cu pairs at 3.15 Å, all at 3.62 Å and all at 3.85 Å)", "energy_meV_per_magnetic_atom": -69}, {"order": "spins opposed in all of the Cu–Cu pairs at 3.15 Å, none at 3.62 Å and all at 3.85 Å", "energy_meV_per_magnetic_atom": -68}, {"order": "spins opposed in none of the Cu–Cu pairs at 3.15 Å, all at 3.62 Å and all at 3.85 Å", "energy_meV_per_magnetic_atom": -68}, {"order": "spins opposed in none of the Cu–Cu pairs at 3.15 Å, none at 3.62 Å and all at 3.85 Å", "energy_meV_per_magnetic_atom": -67}, {"order": "no moments", "energy_meV_per_magnetic_atom": 0}]}, "ground_state": {"method": "r²SCAN", "program": "dft", "energy_above_hull_meV_per_atom": 8}, "notes_on_the_results": {"notes": ["By their coarse meshes of k-points, the list's energies can be several meV off.", "Spins are opposed in all of the Cu–Cu pairs at 3.15 Å and in all at 3.62 Å. The pairs that O bridges at over 140° are Cu–O–Cu at 3.84 Å (180°), all opposed.", "This is the lowest state found from 15 collinear starts. The list's distances and energies, per Cu, are from rougher runs with fewer k-points, on the structure relaxed from parallel spins. With the two compared states relaxed and with the full k-points, this state lies 80 meV per Cu below the state without moments. In the list, the state at 0 is a metal.", "Without a U, the gap in r²SCAN of a compound with moments on an open d shell can be several times too narrow."]}}